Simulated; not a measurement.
{"step": "O3* → O2* + O*", "covered_by": "(EtCp)*, 2 in the cell, or 1.3 a nm²", "abbreviations": {"EtCp": "ethylcyclopentadienyl, C7H9"}, "face": "Ru(0001)", "about": "Part of a network of reactions for the thermal atomic layer deposition of Ru on itself. The slab was cut from the crystal at rev-vdW-DF2's lattice (a = 2.711, c = 4.276 Å), and is 6.4 Å thick, with its lowest 50% of atoms held. In rev-vdW-DF2's tests of this slab with Cl, CO and an adatom, a finer k-mesh than the energies' moved an energy of adsorption by up to 0.01 eV (0.5%), a wider cell (where the site was the same) by 0.01 eV (0.6%), and more held layers by 0.07 eV (3.3%), where the percentages are of those energies' mean size.", "method": "Plane-wave PAW DFT in our DFT code. rev-vdW-DF2 made the structures and vibrations, from starts that learned potentials proposed, and r²SCAN+rVV10, optB88-vdW and RPBE are single points on those structures. optB88-vdW is close kin to rev-vdW-DF2, so their agreement shows little. RPBE has no dispersion, so it binds large fragments too weakly, to the slab and to each other. A star marks what is adsorbed. Energies are electronic, with no zero-point energy unless they say so. PET-MAD ran with D3 dispersion. The slab is Ru100, with its lowest 50 atoms held, in a cell of 1.59 nm² by 25 Å, with a dipole correction. Its k-mesh is 2×2 shifted for structures and 3×3 shifted for energies, which are extrapolated from a Gaussian smearing of 0.2 eV. Each energy had a search for lower electronic states. rev-vdW-DF2's also tested for a magnet, and the other methods have spin only where it found one. In a bond or a structure the slab's atoms are marked (s) and the layer's (l), and z is from the slab's highest atom under the layer alone. Atoms count as bonded within 1.22 times the sum of their covalent radii plus 0.1 Å, and hollows of different stacking aren't told apart. Wavenumbers are with the slab held still, so by the reduced mass the stretch of a bond to one of its atoms is too low, by up to about half where that atom is much the lighter. The layer is held still too, so the stretch of a heavy atom's bond to one of its light atoms can be several times too low. The layer's copies are spectators, and whatever the equation names is added to them. Every structure has that same count, which stay whole on the slab but are arranged anew, and its energy is taken against the layer alone, as its own search arranged it, which needn't be the lowest way. What is added can squeeze the spectators into the rest of a small cell, which can cost more than on a wide face at this coverage. Only a metal atom that is added, bare or in a complex, may bond to spectators, and not if one of its ligands is their like. Any other bond to one counts as another species, and so as another step. Whether such a layer would form, or last at a process's temperature, isn't tested here. Each reactant and product is at its lowest found, in a cell of its own with the whole layer. But O3* was sought by landing the free molecule, so a lower form may lie behind a barrier. A path may pass through such a form, and the values still count from the given one.", "the_layer_alone_in_rev-vdW-DF2": {"copies_by_their_bonds": {"C to 1 Ru (×5)": 2}}, "search": "The learned potential PET-MAD began 18 scans and 40 guesses with the bonds half made, and refined the lowest. DFT tried 4 of its lowest paths, and a lower one may exist. Moves between sites, of the spectators too, are taken to be faster than the step.", "known_errors": ["Against 15 barriers of small molecules on Ru, Rh, Ir and NiAl, derived from measurements (three are those of functionals that match molecular beams, one of them RPBE), the mean absolute error was 0.41 eV (46% of the mean size) in rev-vdW-DF2, 0.50 (55%) in r²SCAN+rVV10, 0.35 (39%) in optB88-vdW and 0.16 (18%) in RPBE. On average rev-vdW-DF2 put the 7 from the gas 0.56 eV (77%) too low, the 5 splittings on the surface 0.29 eV (31%) too low and the 3 recombinations 0.28 eV (22%) too high. In rev-vdW-DF2, 29 differences between them of over 0.2 eV (0.87 on average) were 58% off, and 86% had the right sign. So rev-vdW-DF2 missed our pass mark (0.2 eV and 25%, with differences under 50% off and 85% right in sign). RPBE met it. Trends between faces are barely tested. No measured case had a halogen, a precursor or a large ligand, or was on Mo or a silicide.", "That check is of clean faces. Among spectators only two values were checked, water's binding among O on Ru and CO's barrier to burning among O on Rh (with 0.44 of a layer, against the measured 0.5), and the mean absolute error was 0.18 eV (20% of the mean size) in rev-vdW-DF2, 0.33 (37%) in r²SCAN+rVV10, 0.18 (21%) in optB88-vdW and 0.27 (30%) in RPBE. These are too few for a pass.", "A lower arrangement may exist. A fragment that is no step's reactant has seldom had such a start.", "Of 161 random states and tops on covered faces, a search twice as long from another seed found one lower by over 0.1 eV for 29 (18%), by 1.12 eV at most, and only a higher one for 25. It found one for 1 of the 2 that had none.", "In 14 random cases with no spin in the narrower cells, VASP's r²SCAN+rVV10 gave the saddles' heights over their two ends within 0.008 eV of this program's on average (1.0% of their mean size), and 0.04 eV at worst."], "outcome": "On the lowest proposed path DFT found no saddle, and its start relaxed straight to the products. The top is no stationary point: DFT relaxed it with its reacting coordinates held where PET-MAD's path was highest, and with springs on any other bond within the adsorbate that was about to part.", "top_above_the_free_molecule_eV": {"covered": {"rev-vdW-DF2": -3.63, "r²SCAN+rVV10": -4.03, "optB88-vdW": -3.74, "RPBE": -2.35, "range": "1.68 eV, 49% of their mean size (0.40 eV without RPBE)", "signs": "agree"}}, "entrance": "PET-MAD pressed the molecule through the layer onto the slab and lifted it off in several ways, and DFT relaxed only the highest point of the lowest one or two, with the height of its centre held and springs that keep its bonds from stretching far, which can raise it. A point whose layer then moved by over 0.8 Å is passed over, so the easiest way in may be lower. It lay 5.4 Å from the slab, and at -0.64 eV against the free molecule in rev-vdW-DF2. So no clear barrier over the gas was seen, but the potential may hide one further in. The layer moved by up to 0.5 Å in that relaxation, so a point further in may lie higher.", "in_rev-vdW-DF2": {"apart": {"O*": "O to 3 Ru"}, "along_the_path": {"top": {"eV_against_the_top_on_the_structures_mesh": 0.0, "parting_O1–O2_Å": 1.53, "bonded": "O to 2 Ru; O to 1 Ru (×2)"}, "after": {"eV_against_the_top_on_the_structures_mesh": -6.49, "parting_O1–O2_Å": 2.9, "bonded": "O to 3 Ru (×3)"}}, "at_the_top": {"bonds_to_the_slab_Å": {"O1–Ru(s)": [2.03, 2.39], "O2–Ru(s)": [2.16], "O3–Ru(s)": [2.02]}, "own_bonds_Å": {"O1–O2": 1.53, "O2–O3": 1.5}, "bader_charge_e": -1.15, "bader_charges_e": {"O1": -0.52, "O2": -0.16, "O3": -0.47}, "work_function_eV": {"the_layer_alone": 4.08, "with_it": 4.13}, "wavenumbers_cm-1": "497i 73 131 189 232 362 446 479 575", "to_the_nearest_spectators_Å": ["O3–H(l) 2.46", "O3–H(l) 3.33"], "structure_Å": "O1 0.00 0.00 1.63; O2 -1.18 0.94 1.89; O3 -0.67 2.35 1.87; Ru(s) -0.53 -1.60 -0.06; Ru(s) 0.82 0.63 -0.12; Ru(s) -1.93 0.71 -0.12; Ru(s) -0.56 3.01 -0.03; H(l) -1.87 4.40 2.49; H(l) 2.64 2.30 2.27"}}, "notes": ["O3* has no energy on this layer, as no state was found in which both stay whole, with no bond between them that would count as another species.", "O2* stayed whole only on top of the layer, so no energy or rate is taken from the products.", "Past the top further bonds part, to give 3 O*, so the path doesn't end at the equation's products."], "run_times": ["a search for a fragment's layers with the learned potential PET-MAD (244 atoms): 4,527 s on 16 vCPUs (AMD EPYC).", "anneals by molecular dynamics, and relaxations with a learned potential, and not DFT (132 atoms): 118 s on one shared H100.", "relaxations with a learned potential, and not DFT (132 atoms): 2 s on one shared H100.", "rev-vdW-DF2 relaxation of a slab in our DFT code, 4 runs (132 atoms): 571 to 856 s each on 16 vCPUs (AMD EPYC).", "rev-vdW-DF2 single point on a slab in our DFT code, with a search for lower electronic states, 4 runs (132 to 135 atoms): 70 to 1,117 s each on 16 vCPUs (AMD EPYC, Intel Xeon).", "a search for a fragment's poses with the learned potential PET-MAD (103 atoms): 929 s on 16 vCPUs (AMD EPYC).", "a search for a step's saddles with the learned potential PET-MAD, 2 runs (103 to 135 atoms): 1,444 to 2,188 s each on 16 vCPUs (AMD EPYC, Intel Xeon).", "a search for a fragment's poses among spectators with the learned potential PET-MAD (135 atoms): 1,636 s on 16 vCPUs (Intel Xeon).", "rev-vdW-DF2 search for a saddle and its ends in our DFT code, with the learned potential PET-MAD choosing the steps (135 atoms): 3,490 s on 16 vCPUs (Intel Xeon).", "r²SCAN+rVV10 single point on a slab in our DFT code, with a search for lower electronic states, 2 runs (132 to 135 atoms): 366 to 1,544 s each on 16 vCPUs (AMD EPYC, Intel Xeon).", "optB88-vdW single point on a slab in our DFT code, with a search for lower electronic states, 2 runs (132 to 135 atoms): 158 to 393 s each on 16 vCPUs (Intel Xeon).", "RPBE single point on a slab in our DFT code, with a search for lower electronic states, 2 runs (132 to 135 atoms): 130 to 132 s each on 16 vCPUs (Intel Xeon).", "rev-vdW-DF2 force constants of an adsorbate by finite differences in our DFT code (135 atoms): 527 s on 16 vCPUs (AMD EPYC)."]}